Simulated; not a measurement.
{"title": "Selective deposition: the packing of a layer of aniline on Si(100)-(2×1), with one Cl on each dimer atom", "series": [{"series": "Selective deposition: a layer of aniline on each surface", "what_changes": "the surface"}, {"series": "Selective deposition: a layer of each inhibitor on Si(100)-(2×1), with one Cl on each dimer atom", "what_changes": "the inhibitor"}], "layer": "a layer of C₆H₆N from aniline, held by N–Si bonds, in place of some of the face's Cl", "equation": "aniline + Cl* → C₆H₆N* + HCl", "notation": "A star marks what is bound to the surface.", "method": {"slab": "The slab was cut from the bulk crystal, with 7 atomic layers and an H-capped back. The lowest 2 layers and their H are held. For this record DFT relaxed all but the 32 held atoms of the slab's 80 (Si₅₆H₁₆Cl₈), in a periodic cell of 10.87 by 10.87 Å at 90° (1.18 nm²) that is 30 Å high.", "dft": "Plane-wave PAW DFT, with a cutoff of 510 eV (around which the plane waves fade out), a 2×2 mesh of k-points shifted from Γ by 0.5 and 0.5 of a step, Gaussian smearing of 0.01 eV and a dipole correction. Each gas is one molecule in a box, at the same cutoff. Structures were converged on r²SCAN+rVV10's own forces, nearly always to 0.04 eV/Å, and to 0.1 unless a doubt says otherwise, by our optimiser, in which a learned potential only chooses the next point. Each energy is then a single point with a search for lower electronic states, magnetic ones included. The values in HSE06-D3(BJ), optB88-vdW and rev-vdW-DF2 are such single points on r²SCAN+rVV10's structures, and not those methods' own minima or saddles.", "form": "Its form is the product of a first reaction on the clean face: condensation of its N–H with the face's Cl.", "search": "Molecules were added one at a time, from 405 starts in all, which the potential PET-MAD (PET-MAD-S 1.6, learned from r²SCAN without spin), with D3(BJ) added, relaxed and ranked. In that search each took the lowest site that was left, and the earlier ones kept theirs, though DFT may have preferred other sites at each coverage. The best were also annealed from 450 K with a second learned potential. At each listed coverage DFT took a few steps from the best few of each search, and relaxed the lowest. A lower packing may exist.", "warnings": "The optimiser's points go through the program's interface for dynamics, which can warn of a trajectory's energy whenever the search jumps to an unrelated structure. A real change of electronic state at a given structure shows against its single point, and is then listed as a doubt."}, "known_errors": ["This method's transition states missed our check against measurements: r²SCAN+rVV10 put 18 of 19, mostly of small molecules on silicon and metals, lower against the gas than experiments do, and was off by 0.38 eV on average (76% of their mean size, or 3.7 decades in a rate at 250 °C), and rev-vdW-DF2 by 0.30 eV (59%). A second check judged r²SCAN+rVV10's mean errors by pass marks that we fixed beforehand. Its measurements are mostly of small molecules, and its desorptions mostly of weakly bound ones, near 200 K. The 55 free-energy barriers to desorption from metals were 22% off, mostly too high, which passes, but is no better than guessing one value for all (rev-vdW-DF2 was 30% off, mostly too low, and misses). Without Au and Ag r²SCAN+rVV10's error is 32%, which would miss. The 31 on bare oxides and graphite were 18% off, which passes (rev-vdW-DF2 was 29% off, and misses). The 20 prefactors of desorption were 1.5 decades off, mostly too high, which only just passes, but is no better than guessing one value for all. The 16 free-energy barriers to a first reaction on metals were 26% off, mostly too low, which misses (rev-vdW-DF2 was 26% off, mostly too low, and misses). The 14 free-energy barriers to a layer's decomposition on metals were 51% off, mostly too high, which misses, and is no better than guessing one value for all (rev-vdW-DF2 was 50% off, and misses). The worst was four times too high, in a perfect layer that left its fragments no free site, and 3 more layers gave no value. The 10 chances that a precursor reacts at a collision were 4.2 decades off, too high in 8, which misses, and is no better than guessing one value for all (rev-vdW-DF2 was 4.0 decades off, too high in 8, and misses). About half of those references are our estimates from the dose that saturates a face, whereas the calculation is for its best site. The 12 chances that H₂ or CH₄ reacts at a collision with a metal were 1.6 decades off, too high in 12, which passes (rev-vdW-DF2 was 1.0 decades off, too high in 10, and passes). The 43 full layers' densities were 27% off, which misses. On metals the outcome was right for 42 of 43 molecules that react on heating, and 18 of 27 that leave whole, which misses. Another 5 of its slowest cases hadn't ended. No rate was checked for a precursor of Mo, Ru or Hf, on a native oxide, or for any precursor on a layer.", "Of 30 random early layers that were searched again, twice as hard and from another seed, 28 (nine on conductors) were compared in r²SCAN+rVV10, as the other two had since been given another form. The full layer's count changed in 10 (36%), by one molecule in seven and by two in three, so its density is rough. At the same coverage the mean energy of adding moved by 0.05 eV on average (4% of its mean size), either way. The first molecule's moved by over 0.1 eV in five, and by 0.69 eV (32%) at most.", "Every molecule takes one form, that of the first on the clean face, and counts only if it lies about as close to the face as that. Later reactions, such as further bonds to the face or cross-links, are left out, as are the barriers to adding each molecule. The cell holds a whole number of molecules, so the density comes in steps of 0.85 per nm². A real layer has disorder and gaps that so small a cell can't show.", "Energies are electronic ones, extrapolated to no smearing, with no zero-point, thermal or entropy terms and no spin–orbit coupling. They hold for this slab and coverage, and the slab's size wasn't varied for this case.", "These are calculated steps on ideal slabs, and no forecast of whether or where a film grows, even where the methods agree. A rule that we built on such steps called 22 of 50 published cases of selective deposition rightly (44%), where always saying “no selectivity” gets 25."], "coverages": {"about": "An energy of adding is the equation's, for each molecule that was added since the row before, and is negative where that is favourable. Heights are those of each molecule's top atom above the clean face's four highest heavy atoms. The hidden share and the widest opening (a circle's diameter) are of the molecules' van der Waals spheres, seen from straight above. The spacing is the mean distance to the nearest molecule's foot. Charges are Bader's, for each molecule's largest fragment. All but the energies are r²SCAN+rVV10's.", "in_order": [{"molecules": 0, "per_nm2": 0.0, "dipole_e_Å": -0.66, "levels_from_the_vacuum_eV": {"highest_filled": -6.22, "lowest_empty": -4.71}}, {"molecules": 1, "per_nm2": 0.8, "energy_of_adding_eV": {"r²SCAN+rVV10": 0.35, "rev-vdW-DF2": 0.34, "optB88-vdW": 0.25, "HSE06-D3(BJ)": 0.32}, "bonds_to_the_face": {"N–Si": {"for_each_molecule": 1.0, "mean_Å": 1.72}}, "heights_Å": [4.5], "spacing_Å": 10.9, "hidden_share": 0.2, "widest_opening_Å": 9.6, "charge_e": -0.76, "dipole_e_Å": -0.47, "levels_from_the_vacuum_eV": {"highest_filled": -5.53, "lowest_empty": -4.42}}, {"molecules": 2, "per_nm2": 1.7, "bonds_to_the_face": {"N–Si": {"for_each_molecule": 1.0, "mean_Å": 1.73}}, "heights_Å": [4.4, 4.4], "spacing_Å": 5.4, "hidden_share": 0.4, "widest_opening_Å": 6.7, "charge_e": -0.76, "dipole_e_Å": -0.32, "levels_from_the_vacuum_eV": {"highest_filled": -5.32, "lowest_empty": -4.2}}, {"molecules": 3, "per_nm2": 2.5, "bonds_to_the_face": {"N–Si": {"for_each_molecule": 1.0, "mean_Å": 1.73}}, "heights_Å": [4.4, 4.4, 4.5], "spacing_Å": 5.4, "hidden_share": 0.59, "widest_opening_Å": 4.1, "charge_e": -0.77, "dipole_e_Å": -0.21, "levels_from_the_vacuum_eV": {"highest_filled": -5.18, "lowest_empty": -4.04}}, {"molecules": 4, "per_nm2": 3.4, "is": "the full layer", "bonds_to_the_face": {"N–Si": {"for_each_molecule": 1.0, "mean_Å": 1.73}}, "heights_Å": [4.4, 4.4, 4.4, 4.4], "spacing_Å": 5.4, "hidden_share": 0.78, "widest_opening_Å": 2.1, "charge_e": -0.77, "dipole_e_Å": -0.11, "levels_from_the_vacuum_eV": {"highest_filled": -5.19, "lowest_empty": -3.89}}, {"molecules": 5, "per_nm2": 4.2, "is": "one more than the full layer", "bonds_to_the_face": {"N–Si": {"for_each_molecule": 1.0, "mean_Å": 1.74}}, "heights_Å": [4.3, 4.6, 4.6, 4.6, 4.7], "spacing_Å": 3.9, "hidden_share": 0.87, "widest_opening_Å": 1.9, "charge_e": -0.78, "dipole_e_Å": 0.0, "levels_from_the_vacuum_eV": {"highest_filled": -4.9, "lowest_empty": -3.72}}]}, "full_layer": {"criterion": "By our own criterion the layer is full once further molecules would each gain over 0.5 eV less than the first, on average. That is the least limit that we use.", "molecules": 4, "per_nm2": 3.4, "count_by_each_method_among_the_listed_coverages": {"r²SCAN+rVV10": 4, "rev-vdW-DF2": 4, "optB88-vdW": 4, "HSE06-D3(BJ)": 4}}, "values": [{"quantity": "the energy of adding the first molecule", "eV": {"r²SCAN+rVV10": 0.35, "rev-vdW-DF2": 0.34, "optB88-vdW": 0.25, "HSE06-D3(BJ)": 0.32}, "agreement": "The slab's 4 methods with dispersion agree on the sign, and span 0.10 eV, or 29% of r²SCAN+rVV10's value."}, {"quantity": "the mean energy of adding a molecule, up to the full layer", "eV": {"r²SCAN+rVV10": 0.17, "rev-vdW-DF2": 0.16, "optB88-vdW": 0.04, "HSE06-D3(BJ)": 0.13}, "agreement": "The slab's 4 methods with dispersion agree on the sign, and span 0.13 eV, or 76% of r²SCAN+rVV10's value."}], "structure": {"about": "The full layer as r²SCAN+rVV10 relaxed it, in Å, without the hydrogens on carbon. The vacuum lies along +z.", "cell_in_the_plane": [[10.87, 0.0], [0.0, 10.87]], "molecules": ["N 2.44 -0.22 16.56; C 2.80 0.29 17.81; C 2.86 1.67 18.05; C 3.20 2.14 19.31; C 3.50 1.26 20.34; C 3.44 -0.11 20.10; C 3.10 -0.59 18.85; H 2.38 -1.23 16.57", "N 2.50 5.16 16.56; C 3.01 5.53 17.81; C 2.12 5.82 18.85; C 2.61 6.16 20.10; C 3.98 6.22 20.34; C 4.86 5.93 19.30; C 4.39 5.59 18.05; H 1.49 5.10 16.57", "N 7.88 5.21 16.56; C 8.24 5.73 17.81; C 8.54 4.84 18.85; C 8.88 5.33 20.10; C 8.94 6.70 20.34; C 8.64 7.58 19.31; C 8.30 7.11 18.05; H 7.82 4.20 16.57", "N 7.93 10.60 16.56; C 8.45 10.96 17.80; C 7.56 11.26 18.85; C 8.04 11.60 20.10; C 9.42 11.66 20.34; C 10.30 11.37 19.30; C 9.82 11.02 18.05; H 6.92 10.53 16.57"], "atoms_of_the_face_that_they_are_bonded_to": "Si 3.21 4.90 15.01; Si 2.18 0.49 15.01; Si 7.62 5.93 15.01; Si 8.65 10.33 15.01"}, "notes_on_the_results": {"doubts": ["By r²SCAN+rVV10 this form wouldn't be taken up in 100 s at 100 Pa and then stay for a second, between 100 and 300 °C, so the layer may not form."]}, "run_times": ["search for a layer's packing with the learned potential PET-MAD and D3(BJ), 7 runs (93 to 171 atoms): 221 to 510 s each on 32 vCPUs (AMD EPYC).", "r²SCAN+rVV10 relaxation, with the learned potential PET-MAD choosing the steps, 3 runs (80 to 116 atoms): 19 to 63 s each on 16 vCPUs (AMD EPYC).", "r²SCAN+rVV10 single point, with a search for lower electronic states, 9 runs (80 to 152 atoms): 58 to 301 s each on 16 vCPUs (AMD EPYC, Intel Xeon).", "anneals by molecular dynamics, and relaxations with a learned potential, and not DFT, 6 runs (92 to 152 atoms): 31 to 165 s each on one shared H100.", "r²SCAN+rVV10 start of a relaxation, with the learned potential PET-MAD choosing the steps, 30 runs (92 to 152 atoms): 38 to 242 s each on 16 vCPUs (AMD EPYC, Intel Xeon).", "r²SCAN+rVV10 relaxation of a molecule in the DFT code, with the learned potential PET-MAD choosing the steps, 2 runs (2 to 14 atoms): 20 to 44 s each on 8 vCPUs (AMD EPYC, Intel Xeon).", "r²SCAN+rVV10 single point of a molecule in the DFT code, with a search for lower electronic states, 2 runs (2 to 14 atoms): 17 to 64 s each on 8 vCPUs (AMD EPYC, Intel Xeon).", "search for a layer's weakest molecule with the learned potential PET-MAD and D3(BJ) (132 atoms): 40 s on 16 vCPUs (AMD EPYC).", "rev-vdW-DF2 single point, with a search for lower electronic states, 7 runs (80 to 140 atoms): 136 to 299 s each on 16 vCPUs (Intel Xeon).", "optB88-vdW single point, with a search for lower electronic states, 7 runs (80 to 140 atoms): 137 to 238 s each on 16 vCPUs (Intel Xeon).", "HSE06-D3(BJ) single point, with a search for lower electronic states, 7 runs (80 to 140 atoms): 247 to 1,158 s each on 16 vCPUs (AMD EPYC, Intel Xeon).", "rev-vdW-DF2 single point of a molecule in the DFT code, with a search for lower electronic states, 2 runs (2 to 14 atoms): 12 to 30 s each on 8 vCPUs (AMD EPYC).", "optB88-vdW single point of a molecule in the DFT code, with a search for lower electronic states, 2 runs (2 to 14 atoms): 13 to 28 s each on 8 vCPUs (AMD EPYC).", "HSE06-D3(BJ) single point of a molecule in the DFT code, with a search for lower electronic states, 2 runs (2 to 14 atoms): 14 to 70 s each on 8 vCPUs (AMD EPYC, Intel Xeon)."]}